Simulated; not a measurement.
{"formula": "CoSe", "space_group": "P6_3/mmc", "property": "surface energy and work function", "of": {"face": "(1 0 -1 1)", "termination": "half a plane of Co, with Se at 1.14 Å beneath it as cut"}, "method": {"name": "r²SCAN on a slab", "program": "dft", "known_error": "In our r²SCAN tests on four faces of Fe and Ni, work functions were 0.25 to 1.0 eV too low, and Fe's mean surface energy matched measurement; other magnets' are untested."}, "notes": ["The slab was started in the crystal's magnetic order, and no other was tried at the face.", "The surface stress is rough: in our test on one face of a metal, it went from 0.8 to 1.9 N/m with the mesh and the thickness.", "The moments are sizes, for each element's outermost atoms, however deep those lie. Each is within a sphere whose radius is about 0.4 of its atom's shortest bond, so a change in that bond at the face changes the value by that alone.", "The cut leaves half of one plane on each side, and a face that ends in a whole plane can have very different values.", "The cut breaks 21.9 Co–Se (2.52 Å) and 4.4 Co–Co (2.59 Å) bonds per nm², for the two new faces together.", "The slab is bare and stoichiometric. A learned potential (PET-OMat) chose its cut and starting positions, from which r²SCAN relaxed it, with its middle held. A reconstruction may have been missed, and no other thickness was tried.", "The remaining notes are on the crystal's structure and ground state.", "A real form can lie above another if it is made at high pressure or temperature. DFT can also misrank two forms, as r²SCAN puts rutile above anatase, and hcp Co above bcc.", "A non-collinear magnetic order, of which none was calculated, may be lower.", "Without a U, r²SCAN can turn an insulating sulfide or selenide with moments into a metal, as r²SCAN did GaV₄S₈ in our tests, though most such metals had no gap in HSE06 either.", "r²SCAN can give a metal moments that are too large, or that the real one lacks, and can choose the wrong order."], "caution": "Some of these results are doubtful; see the notes after them.", "values": {"surface_energy_J_per_m2": 0.68, "work_function_eV": 5.28, "tensile_surface_stress_averaged_over_directions_N_per_m": 1.4, "outer_atoms_move_out_from_slab_middle_A": {"Co": -2.32}, "moment_within_spheres_of_topmost_atoms_μB": {"Co": 1.86}, "their_moment_within_spheres_in_the_crystal_μB": {"Co": 1.53}}, "structure": {"cell": {"a": 3.737, "c": 5.175}, "sites": [["Co", "2a", 0, 0, 0], ["Se", "2c", "1/3", "2/3", 0.25]], "relaxed_in": "r²SCAN", "starting_structure": "a calculated one from the Materials Project", "slab": {"atoms": 32, "thickness_A": 11.0, "surface_cell": {"a": 6.38, "b": 7.47, "gamma": 107.0}}}, "ground_state": {"method": "r²SCAN", "program": "dft", "energy_above_hull_meV_per_atom": 85, "magnetic_order": "ferromagnetic"}, "notes_on_the_results": {"notes": ["Relaxing forms new Co–Se bonds of 2.38 Å in place of severed ones.", "It moves Co atoms by up to 2.3 Å, so the values are of a face that has rearranged, and may no longer end as it was cut.", "The remaining notes are on the crystal's structure and ground state.", "The crystal lies 85 meV per atom above another structure of this formula, one built by analogy with a form of MnSe, in space group F-43m."]}, "run_times": {"this_property": ["The learned potential PET-OMat, first guess at the structure, which DFT may not use (4 atoms): 10 s on 4 vCPUs (AMD EPYC).", "The learned potential PET-OMat, screening and relaxations of candidate slabs, 3 runs (at most 96 atoms): from 27 s (1 face) to 3.2 min (13 faces) on 16 vCPUs, summing to 4.2 min.", "r²SCAN relaxation in a fixed cell, 3 runs (spin-polarised, cell with vacuum): from 39 s (16 atoms, 70 k-points, 5 steps) to 4.8 min (32 atoms, 30 k-points, 11 steps) on 16 vCPUs (AMD EPYC), summing to 8.0 min.", "r²SCAN single point, 5 runs (spin-polarised): from 31 s (8 atoms, 1,755 k-points) to 2.1 min (32 atoms, 72 k-points, cell with vacuum) on 16 vCPUs (AMD EPYC), summing to 6.3 min.", "r²SCAN single point (4 atoms, 3,465 k-points, spin-polarised): 80 s on 4 vCPUs (AMD EPYC).", "Together these used 5.0 vCPU-hours.", "These runs were for 3 cuts of its faces together."]}}